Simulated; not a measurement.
{"formula": "Sr3Zn2Si4", "space_group": "C2/m", "property": "plasma frequency and Fermi velocity", "method": {"name": "r²SCAN", "program": "The DFT code and BoltzTraP2 26.3.1", "known_error": "In our tests on 28 metals, its plasma frequencies missed the measured ones by 13% in the median and were mostly too high, most of all in the magnets Fe and FeSn, at 1.7 and 2.6 times the measured."}, "notes": ["BoltzTraP2 interpolated the bands from 760 irreducible k-points. The sums over the Fermi surface are at 300 K, without spin–orbit coupling. The plasma frequency is Drude's, unscreened. All electrons are taken to have one mean free path λ, which isn't calculated. Correlations that make electrons heavier are left out."], "structure": {"cell": {"a": 11.753, "b": 4.204, "c": 8.55, "beta": 94.7}, "sites": [["Sr", "2a", 0, 0, 0], ["Sr", "4i", 0.3373, 0, 0.3307], ["Zn", "4i", 0.3879, 0, 0.7167], ["Si", "4i", 0.0579, 0, 0.3902], ["Si", "4i", 0.281, 0, 0.9447]], "relaxed_in": "r²SCAN", "starting_structure": "a calculated one from the Alexandria database"}, "values": {"plasma_frequency_eV": 2.38, "rms_fermi_velocity_1e5_m_per_s": 4.67, "resistivity_times_mean_free_path_1e-16_ohm_m2": 45.2, "lowest_plasma_frequency_eV": 1.15, "highest_plasma_frequency_eV": 3.25, "resistivity_times_mean_free_path_along_best_axis_1e-16_ohm_m2": 27.5, "resistivity_times_mean_free_path_along_worst_axis_1e-16_ohm_m2": 141}, "ground_state": {"method": "r²SCAN", "program": "dft", "energy_above_hull_meV_per_atom": 0, "magnetic_order": "none"}, "notes_on_the_results": {"notes": ["The plasma frequency is 3.25 eV along b, 2.27 at 18° from a and 1.15 at 18° from the normal to the ab plane, with a root mean square of 2.38. On their own k-mesh, these sums have 0.23 states per eV and atom at the Fermi level.", "The resistivity times λ is 27.5 × 10⁻¹⁶ Ω m² along b, 43.6 at 20° from a and 141 at 20° from the normal to the ab plane, with a harmonic mean of 45.2."]}, "run_times": {"this_property": ["r²SCAN single point with band energies, 5 runs (9 atoms, 240 k-points): from 15 s to 20 s (both of those: bands at 320 k-points) on 16 vCPUs (AMD EPYC), summing to 90 s.", "BoltzTraP2, band interpolation and Boltzmann transport, 3 runs (9 atoms, 4 bands): from 3 s (112 irreducible k-points) to 4 s (760 irreducible k-points) on 4 vCPUs (Intel Xeon), summing to 10 s.", "Together these used 25 vCPU-minutes."]}}